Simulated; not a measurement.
{"formula": "CaMnRuAs2", "space_group": "I-4m2", "property": "magnetocrystalline anisotropy and orbital moments", "method": {"name": "r²SCAN with spin–orbit coupling, in the projected form, by second variation, summed by tetrahedra", "program": "dft", "known_error": "On 20 ferromagnetic metals in our tests, given their measured structures and orders, it had the measured easy direction for 16 and the anisotropy constant within a factor of two for 10, but another order can reverse its sign. r²SCAN has no unique form for spins that can tilt. On 60 random magnets with small cells, in the DFT code but with smearing, older PAW data and coarser k-meshes, the spin–orbit part in its multicollinear form, which we trust less, differed from the projected form's by a median of 21%, and had the other sign for 6. In the projected form, second variation came within 10% of self-consistent runs for 56 of the 58 of those that had both."}, "notes": ["In the calculated order, spins are opposed in half of the Mn–Mn pairs at 3.97 Å and in all at 5.62 Å. The real crystal's pattern can be another.", "The anisotropy is for 0 K, and includes the dipolar energy. We haven't tested the orbital moments against measurements.", "The remaining notes are on the crystal's structure and ground state.", "r²SCAN can give a metal moments that are too large, or that the real one lacks, and can choose the wrong order."], "caution": "The crystal's structure or ground state is in some doubt; see the notes after the results.", "structure": {"cell": {"a": 3.974, "c": 11.78}, "sites": [["Ca", "2a", 0, 0, 0], ["Mn", "2c", 0, 0.5, 0.25], ["Ru", "2d", 0, 0.5, 0.75], ["As", "4e", 0, 0, 0.3734]], "relaxed_in": "r²SCAN", "starting_structure": "a calculated one from the Alexandria database"}, "values": {"anisotropy_constant_MJ_per_m3": 0.24, "anisotropy_energy_meV_per_magnetic_atom": 0.14, "easy_axis": "[−0.06 0 1]", "hard_axis": "[1 0 0.01]", "direction_is_clear_of_the_k_point_error": true, "orbital_moments_μB": {"spins along [−0.06 0 1]": {"Mn": 0.028, "Ru": 0.003, "As": 0.004}, "spins along b": {"Mn": 0.022, "Ru": 0.002, "As": 0.003}}}, "ground_state": {"method": "r²SCAN", "program": "dft", "energy_above_hull_meV_per_atom": 128, "magnetic_order": "antiferromagnetic"}, "notes_on_the_results": {"notes": ["Spin–orbit coupling is added to the collinear state by second variation. In r²SCAN the spin moments within atomic spheres are Mn ±3.44; Ru ±0.03; As ±0.06 and 0.00 μB.", "The easiest direction is [−0.06 0 1]. Spins along b cost 0.139 meV per magnetic atom more, and along [1 0 0.01], the hardest, 0.299. The barrier between the first two is K = 0.240 MJ/m³, to within about 0.036 from the k-points and how they are summed. The order has less symmetry than the crystal, and this is for the domain whose spins are reversed by the shortest step along a and kept by that along b.", "In meV per magnetic atom, the energy along b less that along [−0.06 0 1] is made of +0.170 from spin–orbit coupling in second variation with smearing, −0.013 from removing the smearing and −0.017 from the dipolar fields between the atoms (without a sample's shape). Half the change in each element's spin–orbit energy is Ca +0.000, Mn +0.401, Ru −0.281, As +0.055. That splits what two elements cause together equally between them, and would add up to the first part if second order were exact.", "Orbital moments are means over a site's atoms, projected on orthogonalised (Löwdin) atomic orbitals, in second variation, and positive where parallel to the atom's spin.", "The dipolar part is summed over the spin density of the run without spin–orbit coupling. It leaves out each atom's field on itself, taking an atom to be all the points that lie nearest to it. With touching spheres as the atoms, it would be −0.014 meV per magnetic atom, in place of −0.017.", "In its projected form, r²SCAN sees the spin density only along the direction that is being tested, so a tilt of the spins away from that direction has no exchange field.", "The finest k-mesh has 1,800 points. The directions' energies are summed on it by tetrahedra, which have no smearing but converge more slowly with the k-mesh. The density, the spin and orbital moments and the elements' shares have a Gaussian smearing of 0.1 eV. The PAW data and the cutoff, of 528 eV, are the defaults of the DFT code.", "The remaining notes are on the crystal's structure and ground state.", "In its magnetic order, a distortion strains the crystal by up to 0.3% and shifts atoms by up to 0.02 Å, which is averaged out in the structure that is given."]}, "run_times": {"this_property": ["r²SCAN single point (10 atoms, 225 k-points, spin-polarised): 32 s on 8 vCPUs (Intel Xeon).", "NumPy and SciPy, dipolar sum over the spin density: 3 s on 8 vCPUs (Intel Xeon).", "r²SCAN single point with force-theorem magnetic anisotropy, continued from the converged state (10 atoms, 225 k-points, 1,800-point k-mesh for the non-self-consistent bands, spin-polarised): 5.6 min on 8 vCPUs (Intel Xeon).", "Together these used 49 vCPU-minutes."]}}